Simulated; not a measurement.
{"formula": "LuMgAu2", "space_group": "Fm-3m", "property": "orbital make-up of the electronic states", "method": {"name": "r²SCAN, with Löwdin's projections of the states", "program": "our DFT code", "known_error": "In our tests on 61 crystals, our DFT code and VASP agreed within 0.05 eV on a centre and 1 point on a share nine times in ten, but another choice of orbitals often changes a share by 10 to 60% of itself, and typically moves a centre by 0.1 eV, or by 0.3 for an early metal's d and 0.7 for a metal's p."}, "notes": ["Our DFT code projects the states on free atoms' orbitals, made orthogonal by Löwdin's method, and our own script averages over energy, so counts and shares are approximate.", "A shell's centre is the mean energy of the middle 80% of its filled states, over all its element's atoms, and its marks are the means around their 10% and 90% points. Its count includes its share of the bonds, so a formally empty shell has one too.", "Energies are from the Fermi level, and states are counted down to −12 eV, or −17 for Lu 5d. A shell may have gaps between its marks, so its centre is a mean and needn't be a level. Weight in a distant band can pull a mark far out, and the centre too.", "Densities of states are of both spins, and are converged to about 5%, except beside narrow peaks and in dips. Those at the Fermi level are averaged over about 0.1 eV, so beside a steep edge they take in its tail.", "The d shell of Lu is wide enough to take in part of the neighbours' states, so its weight in the filled states and at the Fermi level can be too high.", "r²SCAN puts Lu's filled 4f levels too high, so their centre is too shallow.", "These states are calculated without spin–orbit coupling, which would split Au 5d and Lu 4f."], "caution": "Some of these results are doubtful; see the notes after them.", "values": {"filled_shells": {"Lu 5d": {"electrons_per_atom": 2.6, "centre_eV": -2.96, "lower_mark_eV": -6.1, "upper_mark_eV": -0.3}, "Lu 4f": {"electrons_per_atom": 14.0, "centre_eV": -5.18, "lower_mark_eV": -5.4, "upper_mark_eV": -4.9}, "Au 5d": {"electrons_per_atom": 9.6, "centre_eV": -5.06, "lower_mark_eV": -6.0, "upper_mark_eV": -4.0}}, "states_at_the_fermi_level_per_eV_per_atom": 0.42, "mean_states_per_eV_per_atom_in_ranges_from_the_fermi_level": {"−1.5 to 0 eV": 0.39, "−0.3 to 0 eV": 0.45, "0 to 0.3 eV": 0.42, "0 to 1.5 eV": 0.35}, "shares_at_the_fermi_level_percent": {"Lu 5d": 50, "Au 5d": 8, "the rest": 42}, "states_at_the_fermi_level_per_eV_per_atom_of_its_element": {"Lu 5d": 0.84, "Lu 4f": 0.001, "Au 5d": 0.071}}, "structure": {"cell": {"a": 6.795}, "sites": [["Lu", "4a", 0, 0, 0], ["Mg", "4b", 0.5, 0.5, 0.5], ["Au", "8c", 0.25, 0.25, 0.25]], "relaxed_in": "r²SCAN", "starting_structure": "a calculated one from the Materials Project"}, "ground_state": {"method": "r²SCAN", "program": "our DFT code", "energy_above_hull_meV_per_atom": 0, "magnetic_order": "none"}, "notes_on_the_results": {"notes": ["Within 1.5 eV of the Fermi level the density of states, per eV and atom and averaged over about 0.1 eV, is highest (0.53) at −0.50 eV. It stays above half of that from −1.28 to +0.97 eV. Within 1.5 eV of the Fermi level it is lowest (0.24) at the lower end of that range.", "The rest of the states lies in shells that aren't named, such as most elements' outer s, or in no orbital, as between the atoms. At the Fermi level it is so large that the named shells are a poor description. Most metals' empty p shells aren't projected on, so their neighbours' counts and shares take in part of that weight."]}, "run_times": {"this_property": ["Our DFT code, r²SCAN single point with density of states (4 atoms, 9×9×9 k-mesh, 17×17×17 k-mesh for the density of states): 19 s on 4 vCPUs (Intel Xeon)."]}}